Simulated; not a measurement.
{"formula": "IrInGa", "space_group": "Pnma", "property": "Mössbauer parameters", "of": {"nucleus": "193Ir"}, "method": {"name": "r²SCAN", "program": "dft", "known_error": "These runs use's own PAW data, which differ from the ground state's."}, "notes": ["Spin–orbit coupling is left out, which can move the gradients at and beside Ir and In. In our tests it moved some heavy elements' by next to nothing, and Bi's in Bi₂Se₃ by over half."], "values": {"sites": {"Ir": {"isomer_shift_mm_per_s": -0.14, "quadrupole_splitting_mm_per_s": -2.04, "Vzz_1e21_V_per_m2": -12.6, "asymmetry": 0.54, "Vzz_axis": "at 66° to its shortest bond (to Ga)"}}}, "structure": {"cell": {"a": 6.352, "b": 3.9, "c": 8.29}, "sites": [["Ir", "4c", 0.2349, 0.25, 0.1502], ["In", "4c", 0.45, 0.25, 0.846], ["Ga", "4c", 0.3619, 0.25, 0.4541]], "relaxed_in": "r²SCAN", "starting_structure": "a calculated one from the Alexandria database"}, "ground_state": {"method": "r²SCAN", "program": "dft", "energy_above_hull_meV_per_atom": 3, "magnetic_order": "none"}, "notes_on_the_results": {"notes": ["The parameters are for atoms at rest. Velocities are for the γ ray of 73 keV. The splitting has the sign of eQVzz, for the ground level's tabulated quadrupole moment Q of +751 mb (Stone, IAEA, INDC(NDS)-0833, 2021).", "By Löwdin's projections in the DFT code, Ir's d orbitals hold 8.19 electrons, and dxy + dx²−y² − (dxz + dyz)/2 − dz² is +0.09, with z along the axis of Vzz. These counts move charge from anions to cations, so they compare only between sites with like neighbours, and to about 0.03 electron. A positive imbalance makes Vzz more positive, but uneven p orbitals, which aren't counted, often outweigh it.", "The isomer shift is against Ir metal, from the density at the nucleus by a straight line that is fitted to the measured shifts of 7 sites. So few sites make the known error itself unsure, and five of them are complex ions, which we calculated in salts of our own choice."]}, "run_times": {"this_property": ["r²SCAN single point with electric field gradients (12 atoms, 936 k-points): 52 s on 4 vCPUs (Intel Xeon).", "r²SCAN single point with electric field gradients on a coarser k-mesh as a check (12 atoms, 432 k-points): 21 s on 4 vCPUs (Intel Xeon).", "r²SCAN single point (12 atoms, 432 k-points): 45 s on 4 vCPUs (AMD EPYC).", "Together these used 7.9 vCPU-minutes."]}}